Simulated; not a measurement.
{"formula": "MgMo2Si2", "space_group": "P4/mbm", "property": "surface energy and work function", "of": {"face": "(1 1 0)", "termination": "half a plane of Mg, with Mo at 0.78 Å beneath it as cut"}, "method": {"name": "r²SCAN on a slab", "program": "dft", "known_error": "In our r²SCAN tests, work functions were 0.2 eV too low on average and up to 0.7 (37 faces of 16 crystals), and five elements' mean surface energies within 21% of measurement; compounds' are untested."}, "notes": ["The surface stress is rough: in our test on one face of a metal, it went from 0.8 to 1.9 N/m with the mesh and the thickness.", "The cut leaves half of one plane on each side, and a face that ends in a whole plane can have very different values.", "The cut breaks 25.8 Mg–Mo (2.97 Å), 12.9 Mg–Si (2.60 Å) and 12.9 Mo–Si (2.53 Å) bonds per nm², for the two new faces together.", "The slab is bare and stoichiometric. A learned potential (PET-OMat) chose its cut and starting positions, from which r²SCAN relaxed it. A reconstruction may have been missed, and no other thickness was tried."], "caution": "The crystal's structure or ground state is in some doubt; see the notes after the results.", "structure": {"cell": {"a": 6.605, "c": 3.324}, "sites": [["Mg", "2a", 0, 0, 0], ["Mo", "4h", 0.1668, 0.6668, 0.5], ["Si", "4g", 0.3716, 0.8716, 0]], "relaxed_in": "r²SCAN", "starting_structure": "a calculated one from the Alexandria database", "slab": {"atoms": 30, "thickness_A": 14.0, "surface_cell": {"a": 3.32, "b": 9.34, "gamma": 90.0}}}, "values": {"surface_energy_J_per_m2": 2.28, "work_function_eV": 3.75, "tensile_surface_stress_averaged_over_directions_N_per_m": 1.4, "outer_atoms_move_out_from_slab_middle_A": {"Mg": 0.09}}, "ground_state": {"method": "r²SCAN", "program": "dft", "energy_above_hull_meV_per_atom": 3, "magnetic_order": "none"}, "notes_on_the_results": {"notes": ["Another cut of this face gives 2.24 J/m², as the mean of its two sides.", "Another cut of this face gives 2.27 J/m², as the mean of its two sides.", "The remaining notes are on the crystal's structure and ground state.", "The ground state's bands, in r²SCAN, touch or overlap only slightly, and that functional can close a real gap."]}, "run_times": {"this_property": ["The learned potential PET-OMat, first guess at the structure, which DFT may not use (10 atoms): 12 s on 4 vCPUs (AMD EPYC).", "The learned potential PET-OMat, screening and relaxations of candidate slabs, 4 runs (at most 112 atoms): from 29 s (1 face) to 3.1 min (11 faces) on 16 vCPUs, summing to 5.1 min.", "r²SCAN relaxation in a fixed cell, 7 runs (cell with vacuum): from 24 s (40 atoms, 33 k-points, 6 steps) to 2.4 min (60 atoms, 22 k-points, 6 steps) on 16 vCPUs, summing to 6.4 min.", "r²SCAN single point, 12 runs: from 8 s (10 atoms, 1,530 k-points) to 96 s (40 atoms, 81 k-points, cell with vacuum) on 16 vCPUs, summing to 7.7 min.", "Together these used 5.1 vCPU-hours.", "These runs were for 7 cuts of its faces together."]}}